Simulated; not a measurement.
{"material": "amorphous Hf₅₅La₂₅Ta₂₀ oxide", "family": "amorphous high-κ oxides", "design": {"base": "Hf", "second": "La", "second_percent": 25, "third": "Ta", "third_percent": 20, "fourth": null, "fourth_percent": 0, "nitrogen": 0}, "nominal_atomic_percent": {"Hf": 18.49, "La": 8.4, "O": 66.39, "Ta": 6.72}, "method": "One cell of this glass, which learned potentials quenched from the melt and DFT then relaxed. One cell's values scatter about the glass's. Springs kept the hot anions from pairing. So fast a quench leaves more disorder than a real glass has, and the composition may really crystallise or unmix. VASP then calculated the cells in r²SCAN+rVV10 at one k-point, without spin. A cell counts as relaxed if no force is over 0.15 eV/Å. A learned potential proposes how the ions follow a strain or a field, and directions in which it slides are pinned. That can leave one cell's modulus a fifth too high. The moduli are Voigt's averages, an upper bound. Neighbours are counted within 1.32 times the cation's usual distance to its three nearest anions, and their means are over the cations. The mean bond length averages each kind of bond's median. The formation energy is from the elements' crystals and molecules, whose runs had their own cutoff and k-meshes, with no correction. The electrons' responses are plain r²SCAN's. The spectrum is of independent electrons on a finer mesh, with the empty bands raised by HSE06's shift. Tauc's line is fitted where α is 30,000 to 200,000 per cm, and no gap is given where it ends well below the cells' lowest transitions. The index is at 633 nm, from ε∞ in a finite field, with that spectrum's dispersion.", "check_against_measurements": {"summary": "Against measurements on dense films and bulk glasses of oxides and oxynitrides, this method's mean error, and its root-mean-square error in a change, were: density 1% low and 5% (45 cases); Young's modulus 18% low and 21% (29 cases); index 1% high and 3% (34 cases); dielectric constant κ 3% low and 37% (76 cases); Tauc gap 13% low and 23% (31 cases, and 1 with no value). Over amorphous materials of all sorts, they were 1% high and 2% for 50 bond lengths, and 1% high and 13% for 53 coordination numbers. No formation energy or thermal conductivity was compared.", "properties": {"density": {"bar": "met", "least_change_taken_as_resolved": "12%"}, "Young's modulus": {"bar": "missed, with an error in a change of 21% (23% among films), against a bar of 11% and 64% for predicting no change", "least_change_taken_as_resolved": "26%"}, "refractive index": {"bar": "missed, with an error in a change of 4.1% among films, against a bar of 3.5% and 19% for predicting no change", "least_change_taken_as_resolved": "7%"}, "dielectric constant κ": {"bar": "missed, with an error in a change of 37% (45% among films), against a bar of 15% and 90% for predicting no change", "least_change_taken_as_resolved": "57%"}, "Tauc gap": {"bar": "missed, with an error in a change of 23%, against a bar of 9% and 39% for predicting no change", "least_change_taken_as_resolved": "26%"}, "mean bond length": {"bar": "missed, with an error in a change of 2.7% among films, against a bar of 2% and 22% for predicting no change", "least_change_taken_as_resolved": "4%"}, "mean coordination number": {"bar": "missed, with an error in a change of 13% (15% among films), against a bar of 10% and 69% for predicting no change", "least_change_taken_as_resolved": "17%"}}}, "atoms_in_the_cell": {"Hf": 19, "La": 9, "O": 69, "Ta": 7}, "density_g_per_cm3": 8.43, "youngs_modulus_gpa": 128.867, "mean_coordination": 6.686, "mean_bond_length_angstrom": 2.218, "formation_energy_ev_per_atom": -3.617, "static_dielectric_constant": 22.514, "refractive_index": 2.105, "tauc_gap_ev": 5.037, "bulk_modulus_gpa": 99.974, "shear_modulus_gpa": 50.136, "electronic_dielectric_constant": 4.291, "hse06_gap_between_levels_at_gamma_ev": 4.811, "failures": [], "structure_from_the_learned_potential": {"cubic_cell_side_angstrom": 11.204, "positions_angstrom": {"Hf": [[10.073, 9.863, 0.772], [9.492, 7.233, 9.083], [6.155, 10.836, 5.534], [7.988, 9.889, 8.617], [7.743, 2.248, 8.04], [8.433, 2.191, 4.764], [2.953, 10.478, 5.271], [2.942, 3.238, 11.139], [9.938, 4.789, 6.128], [10.871, 10.645, 4.026], [0.462, 7.937, 5.989], [0.866, 5.787, 0.514], [5.471, 2.698, 2.857], [1.582, 9.06, 9.188], [8.392, 7.669, 5.431], [1.161, 0.684, 10.498], [3.471, 5.954, 9.426], [6.238, 4.895, 5.736], [10.862, 4.174, 9.38]], "La": [[5.209, 0.292, 11.201], [3.89, 7.342, 5.946], [2.428, 8.919, 1.502], [6.734, 4.585, 10.223], [8.912, 2.134, 0.066], [11.129, 3.242, 2.573], [0.181, 1.39, 7.051], [4.297, 2.262, 7.923], [5.972, 8.229, 3.153]], "O": [[6.078, 10.447, 2.207], [5.065, 6.291, 10.719], [4.851, 8.626, 0.862], [6.715, 3.597, 4.314], [6.295, 9.776, 7.321], [1.522, 2.041, 0.944], [0.25, 8.105, 8.002], [2.178, 4.411, 1.494], [2.842, 1.775, 9.808], [8.96, 1.837, 2.674], [7.203, 7.499, 1.171], [0.34, 9.831, 2.269], [0.76, 9.643, 10.9], [10.64, 5.611, 2.099], [6.33, 9.46, 9.847], [1.022, 10.961, 5.599], [10.598, 0.596, 0.256], [8.091, 4.911, 0.963], [4.461, 7.537, 8.432], [4.899, 0.232, 8.86], [10.813, 3.87, 0.196], [8.874, 3.518, 9.367], [6.785, 1.006, 3.965], [4.367, 0.435, 6.163], [3.029, 9.463, 7.305], [4.141, 2.154, 1.197], [7.074, 1.288, 6.404], [7.406, 9.357, 4.805], [3.338, 4.953, 7.652], [0.47, 3.982, 6.982], [8.698, 0.508, 8.52], [0.967, 1.225, 3.329], [8.232, 6.902, 3.486], [8.079, 5.607, 6.099], [2.474, 2.538, 6.484], [2.816, 11.154, 0.748], [9.142, 10.291, 2.716], [2.11, 7.198, 10.383], [0.161, 2.198, 9.303], [6.283, 3.832, 7.47], [9.746, 3.757, 4.384], [6.626, 2.182, 9.757], [8.647, 8.335, 7.436], [1.678, 6.287, 6.166], [6.67, 1.843, 1.434], [4.356, 4.09, 9.965], [1.801, 4.429, 4.161], [10.663, 6.197, 10.332], [9.774, 7.873, 1.038], [10.205, 9.054, 5.072], [8.128, 11.05, 0.468], [4.721, 9.414, 4.928], [9.916, 5.547, 8.053], [1.756, 4.688, 10.061], [9.319, 9.159, 9.921], [2.94, 10.592, 3.234], [3.85, 1.87, 3.641], [2.041, 8.611, 4.986], [9.795, 0.794, 5.096], [7.601, 6.857, 9.759], [1.108, 10.95, 8.671], [10.289, 6.621, 5.375], [9.127, 2.911, 6.691], [6.162, 6.919, 5.381], [4.095, 4.906, 5.194], [1.919, 6.706, 2.032], [4.674, 4.519, 2.436], [3.934, 7.02, 3.48], [3.467, 9.558, 9.93]], "Ta": [[6.11, 7.834, 10.936], [3.1, 5.393, 3.035], [2.615, 1.081, 2.369], [4.583, 9.633, 8.405], [8.936, 6.389, 1.814], [7.666, 0.218, 2.319], [2.257, 4.392, 6.127]]}}, "structure_relaxed_by_dft": {"cubic_cell_side_angstrom": 11.137, "positions_angstrom": {"Hf": [[10.004, 9.798, 0.689], [9.537, 7.238, 8.951], [6.102, 10.737, 5.431], [7.95, 9.832, 8.519], [7.698, 2.19, 7.984], [8.364, 2.178, 4.737], [2.83, 10.323, 5.258], [2.937, 3.236, 0.015], [9.882, 4.772, 6.08], [10.702, 10.59, 3.948], [0.477, 7.999, 5.941], [0.748, 5.74, 0.585], [5.428, 2.599, 2.892], [1.66, 8.98, 9.105], [8.37, 7.64, 5.35], [1.177, 0.64, 10.454], [3.487, 5.973, 9.423], [6.2, 4.888, 5.682], [10.853, 4.168, 9.275]], "La": [[5.087, 0.2, 11.131], [3.889, 7.289, 5.97], [2.37, 8.791, 1.546], [6.763, 4.663, 9.94], [8.812, 2.185, 0.09], [11.09, 3.182, 2.594], [0.075, 1.272, 7.098], [4.263, 2.358, 7.988], [5.921, 8.151, 3.07]], "O": [[5.977, 10.385, 2.248], [5.085, 6.265, 10.691], [4.803, 8.658, 0.744], [6.678, 3.574, 4.29], [6.306, 9.672, 7.191], [1.503, 1.99, 1.011], [0.206, 8.083, 7.976], [2.116, 4.368, 1.562], [2.938, 1.71, 9.872], [8.971, 1.728, 2.693], [7.284, 7.669, 1.056], [0.332, 9.851, 2.213], [0.776, 9.605, 10.8], [10.481, 5.496, 2.153], [6.256, 9.47, 9.684], [0.865, 10.617, 5.638], [10.502, 0.588, 0.214], [8.02, 4.965, 0.829], [4.408, 7.595, 8.437], [5.165, 0.398, 8.806], [10.774, 3.881, 0.206], [8.933, 3.419, 9.257], [6.736, 1.006, 3.93], [4.242, 0.084, 6.537], [2.855, 9.248, 7.217], [4.075, 2.092, 1.322], [6.881, 1.302, 6.369], [7.361, 9.351, 4.727], [3.381, 4.947, 7.633], [0.443, 3.984, 7.056], [8.748, 0.484, 8.325], [0.989, 1.191, 3.472], [8.148, 6.886, 3.407], [8.039, 5.581, 5.979], [2.458, 2.523, 6.502], [2.778, 11.039, 0.797], [9.048, 10.125, 2.624], [2.163, 7.259, 10.335], [0.296, 2.2, 9.275], [6.267, 3.875, 7.444], [9.688, 3.712, 4.361], [6.71, 2.27, 9.76], [8.646, 8.323, 7.328], [1.645, 6.292, 6.234], [6.644, 1.833, 1.455], [4.36, 4.054, 9.961], [1.72, 4.397, 4.227], [10.704, 6.152, 10.147], [9.987, 7.725, 0.958], [10.084, 8.94, 4.917], [8.023, 10.971, 0.421], [4.665, 9.388, 4.849], [9.716, 5.486, 8.002], [1.808, 4.697, 10.073], [9.261, 9.132, 9.859], [2.863, 10.432, 3.235], [3.904, 1.64, 3.772], [2.076, 8.464, 4.847], [9.646, 0.719, 5.137], [7.559, 6.94, 9.593], [1.077, 10.889, 8.599], [10.268, 6.607, 5.39], [9.03, 2.897, 6.628], [6.124, 6.902, 5.318], [4.023, 4.905, 5.142], [1.804, 6.631, 2.113], [4.597, 4.425, 2.484], [3.923, 6.989, 3.392], [3.463, 9.821, 9.71]], "Ta": [[6.098, 7.859, 10.761], [3.054, 5.342, 3.086], [2.605, 1.006, 2.416], [4.553, 9.854, 8.14], [8.868, 6.4, 1.734], [7.599, 0.179, 2.273], [2.21, 4.388, 6.164]]}}, "run_times": ["melt and quench on the learned potential PET-MAD-S 1.6 (with VASP's single points, to correct its pressure), 6 runs (96 to 104 atoms): 7,466 to 8,457 s each on 4 vCPUs (AMD EPYC).", "r²SCAN+rVV10 relaxation in VASP, 6 runs (96 to 104 atoms): 516 to 3,133 s each on 16 vCPUs (AMD EPYC, Intel Xeon).", "r²SCAN response to a field in VASP, 4 runs (98 to 104 atoms): 2,062 to 3,987 s each on 16 vCPUs (AMD EPYC, Intel Xeon).", "r²SCAN+rVV10 force constants in VASP, 4 runs (98 to 104 atoms): 1,146 to 2,071 s each on 16 vCPUs (AMD EPYC, Intel Xeon).", "r²SCAN+rVV10 elastic constants in VASP, 6 runs (96 to 104 atoms): 1,728 to 5,448 s each on 16 vCPUs (AMD EPYC, Intel Xeon).", "HSE06 levels in VASP, 4 runs (98 to 104 atoms): 382 to 706 s each on 16 vCPUs (AMD EPYC, Intel Xeon).", "r²SCAN optical spectrum in VASP, 4 runs (98 to 104 atoms): 853 to 1,034 s each on 16 vCPUs (Intel Xeon)."]}